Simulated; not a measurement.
{"formula": "Ce6Ru2Hg", "space_group": "C2/m", "property": "Bader charges", "method": {"name": "r²SCAN, with Bader's analysis of the density", "program": "our DFT code", "known_error": "In our tests on over 100 crystals, our DFT code's and VASP's mean charges of an element differed by 0.01 e in the median, and by about 0.3 e at most, in perchlorates, where our DFT code's match a calculation with all the electrons."}, "notes": ["Sites are numbered by element in the order of the structure's list, and are given only where an element's atoms differ by 0.05 e or more.", "A Bader charge is not an oxidation state: in a salt it's usually smaller, and in an alloy it also counts how the atoms share the space.", "Our own script averages the atoms' charges, and gives any maximum of the density on a bond between two like atoms of a non-metal or metalloid to those atoms.", "Electrons between the atoms, as in an electride, count as an atom's unless the density has a maximum there.", "The values leave out spin–orbit coupling.", "The remaining notes are on the crystal's structure and ground state.", "r²SCAN leaves the 4f electron of trivalent Ce at the Fermi level, which can make an insulator a metal. A partly filled 4f shell has several states in r²SCAN, and a calculation can end in one that is up to 0.1 eV per atom above the lowest.", "r²SCAN can give a metal moments that are too large, or that the real one lacks, and can choose the wrong order."], "caution": "The crystal's structure or ground state is in some doubt; see the notes after the results.", "structure": {"cell": {"a": 10.422, "b": 4.961, "c": 8.693, "beta": 96.5}, "sites": [["Ce", "4i", 0.0543, 0, 0.3667], ["Ce", "4i", 0.2994, 0, 0.8877], ["Ce", "4i", 0.3995, 0, 0.3248], ["Ru", "4i", 0.2673, 0, 0.6253], ["Hg", "2a", 0, 0, 0]], "relaxed_in": "r²SCAN", "starting_structure": "a calculated one from the Alexandria database"}, "values": {"mean_charges_e": {"Ce": 0.72, "Ru": -1.33, "Hg": -1.64}, "charges_of_unlike_sites_e": {"Ce1": 0.62, "Ce2": 0.77, "Ce3": 0.76}, "mean_basin_volumes_Å3": {"Ce": 23.5, "Ru": 23.2, "Hg": 35.8}}, "ground_state": {"method": "r²SCAN", "program": "our DFT code", "energy_above_hull_meV_per_atom": 0, "magnetic_order": "antiferromagnetic", "kind_of_order_is_decided_in_this_method": false}, "notes_on_the_results": {"notes": ["The remaining notes are on the crystal's structure and ground state.", "The magnetic order is undecided, since the lowest states are too close to rank with confidence."]}, "run_times": {"this_property": ["Our DFT code, r²SCAN single point with Bader charges (18 atoms, 240 k-points, spin-polarised): 4.8 min on 16 vCPUs (Intel Xeon)."]}}